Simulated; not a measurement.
{"formula": "Li2SeO4·H2O", "space_group": "P2_1", "property": "band gap", "method": {"name": "HSE06, without phonons or spin–orbit coupling, but for the values that name the coupling", "program": "dft"}, "notes": ["Coordinates of k are in the reciprocal axes of the conventional cell."], "structure": {"cell": {"a": 5.588, "b": 4.98, "c": 8.411, "beta": 107.28}, "sites": [["Li", "2a", 0.0607, 0, 0.3975], ["Li", "2a", 0.1843, 0.5114, 0.003], ["H", "2a", 0.4574, 0.8762, 0.3215], ["H", "2a", 0.5086, 0.115, 0.4509], ["Se", "2a", 0.2175, 0.012, 0.7924], ["O", "2a", 0.0542, 0.1336, 0.6107], ["O", "2a", 0.109, 0.1399, 0.9379], ["O", "2a", 0.1795, 0.6835, 0.7894], ["O", "2a", 0.4085, 0.9549, 0.4133], ["O", "2a", 0.4884, 0.5957, 0.1738]], "relaxed_in": "r²SCAN", "starting_structure": "a measured one from the Crystallography Open Database"}, "values": {"band_gap_eV": 6.44, "gap_type": "direct", "valence_top_at": "Γ", "conduction_bottom_at": "Γ", "least_direct_gap_eV": 6.44, "band_gap_with_spin_orbit_eV": 6.44}, "ground_state": {"method": "r²SCAN", "program": "dft", "energy_above_hull_meV_per_atom": 2, "band_gap_eV": 5.1, "magnetic_order": "none"}, "notes_on_the_results": {"notes": ["The valence bands are as high at the zone-boundary point k = (0.5, 0, −0.5), to within 0.01 eV.", "Spin–orbit coupling doesn't change the gap in r²SCAN on this structure, and so is taken not to change HSE06's."], "on_the_method": {"known_error": "In our tests on 19 crystals other than halides to which it gave over 6 eV, HSE06 missed the measured gap, mostly an edge of absorption, by 0.65 eV on average, and was usually too narrow."}}, "run_times": {"this_property": ["HSE06 single point with band energies (20 atoms, 24 k-points, bands at 5 k-points): 21 s on 16 vCPUs (AMD EPYC).", "r²SCAN+SOC single point with band energies (20 atoms, 48 k-points, with a search for the band edges over many further k-points): 37 s on 16 vCPUs (AMD EPYC).", "Together these used 15 vCPU-minutes.", "Of these, the runs added for a study of the band edges with spin–orbit coupling (methods run: r²SCAN+SOC) used 9.9 vCPU-minutes.", "A calculation may also rest on runs that weren't added for it."]}}